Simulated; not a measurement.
{"formula": "CsLiNpBr5", "space_group": "P-1", "property": "effective masses", "method": {"name": "r²SCAN+rVV10 without spin–orbit coupling or phonons, as the bare bands' conductivity masses, averaged over each edge's carriers at 300 K", "program": "The DFT code and BoltzTraP2 26.3.1"}, "notes": ["A carrier's mass is the harmonic mean over directions.", "The distance to the next band is the least at one k-point, among the states within 0.1 eV of the edge.", "A density-of-states mass is that of one band with both spins which would hold as many carriers.", "The moments are held in their order, which a real crystal may have lost at 300 K. Another order, even of nearly the same energy, can halve or double a heavy mass.", "Values are capped at 50 mₑ. A heavier mass is only rough, and the interpolation's noise can make it far too light.", "In reality an actinide's 5f bands are much changed by spin–orbit coupling and by correlation, which are left out, so the figures for any edge that is made of them are only a rough guide.", "Coordinates of k are in the reciprocal axes of the conventional cell.", "The remaining notes are on the crystal's structure and ground state.", "A partly filled 5f shell has several states in r²SCAN, and a calculation can end in one that is up to 0.1 eV per atom above the lowest, with another gap and another ranking of the magnetic orders. An order of the 5f electrons can distort a crystal far more here than it really does: in our tests it strained a cubic one by 3.5%.", "The ground state's moments on neptunium are the spins alone, without the orbital moments that spin–orbit coupling brings. The real moments on neptunium, and their order, may be quite different, or they may vanish.", "r²SCAN puts the filled 5f levels of neptunium too high and the empty ones too low, so the real gap may be much wider than r²SCAN's, as it was by 1.5 to 2 eV in our tests of three dioxides.", "With spin–orbit coupling a gap in r²SCAN+rVV10 is usually too narrow, so it needn't be nearer the real one than the gap without.", "r²SCAN+rVV10 can choose the wrong magnetic order, or give one to a crystal that really has none."], "caution": "Some of these results are doubtful; see the notes after them.", "values": {"electron_mass_mₑ": "over 50", "electron_masses_by_direction_mₑ": {"at 19° from [111]": "over 50", "at 18° from b": "over 50", "at 13° from [1−1−1]": "over 50"}, "electron_density_of_states_mass_mₑ": 16, "effective_density_of_conduction_states_at_300_K_per_cm3": 1.5e+21, "conduction_bottom_at": "zone-boundary point k = (0.5, 0, −0.5)", "distance_to_the_next_conduction_band_of_its_spin_eV": 0.05, "distance_to_the_conduction_bottom_of_the_other_spin_eV": 0.79, "hole_mass_mₑ": 27, "hole_masses_by_direction_mₑ": {"at 14° from the normal to the bc plane": 13, "at 9° from b": 50, "at 9° from the normal to the ab plane": "over 50"}, "hole_density_of_states_mass_mₑ": 6.7, "effective_density_of_valence_states_at_300_K_per_cm3": 4.4e+20, "valence_top_at": "Γ", "distance_to_the_next_valence_band_of_its_spin_eV": 0.1, "distance_to_the_valence_top_of_the_other_spin_eV": 1.96}, "structure": {"cell": {"a": 7.732, "b": 8.097, "c": 10.234, "alpha": 111.22, "beta": 97.64, "gamma": 107.69}, "sites": [["Cs", "2i", 0.3774, 0.6962, 0.1732], ["Li", "2i", 0.2899, 0.6461, 0.6748], ["Np", "1a", 0, 0, 0], ["Np", "1b", 0, 0, 0.5], ["Br", "2i", 0.0485, 0.6599, 0.8208], ["Br", "2i", 0.0762, 0.2051, 0.8167], ["Br", "2i", 0.2834, 0.8469, 0.5397], ["Br", "2i", 0.299, 0.3289, 0.526], ["Br", "2i", 0.4027, 0.191, 0.1201]], "relaxed_in": "r²SCAN+rVV10", "starting_structure": "a calculated one from the Alexandria database"}, "ground_state": {"method": "r²SCAN+rVV10", "program": "dft", "energy_above_hull_meV_per_atom": 43, "magnetic_order": "ferromagnetic", "kind_of_order_is_decided_in_this_method": false}, "notes_on_the_results": {"notes": ["The conduction band comes within 0.02 eV of its bottom at Γ too.", "Electrons, whose edge lies at the zone-boundary point k = (0.5, 0, −0.5): 440 mₑ at 19° from [111], 690 at 18° from b and 790 at 13° from [1−1−1], with a harmonic mean of 600. Their band comes within 0.02 eV of that edge at Γ, where the gap counts as direct. Their density-of-states mass, that of one band with both spins which would hold as many carriers as all their valleys do, is 15.6 mₑ. At the edge's own wavevector, the next band of its spin lies 0.06 eV higher. Among the states within 0.1 eV of the edge, that vertical distance falls to about 0.05 eV. The other spin's edge lies about 0.79 eV higher.", "Holes, whose edge lies at Γ: 12.7 mₑ at 14° from the normal to the bc plane, 49.5 at 9° from b and 90 at 9° from the normal to the ab plane, with a harmonic mean of 27.3. Their density-of-states mass, that of one band with both spins which would hold as many carriers as all their valleys do, is 6.74 mₑ. At the edge's own wavevector, the next band of its spin lies 0.13 eV lower. Among the states within 0.1 eV of the edge, that vertical distance falls to about 0.10 eV. The other spin's edge lies about 1.96 eV lower.", "HSE06 puts a band edge in another valley, so the masses may differ from these.", "The gap of these bands, 1.70 eV, is well under HSE06's, 3.52, so their edges may be other states than the real ones, or have other shapes.", "The remaining notes are on the crystal's structure and ground state.", "The crystal's relaxation moved far from the starting structure.", "The crystal's relaxation began in space group C2/c with 16 atoms in the primitive cell, and didn't keep that symmetry.", "The magnetic order is undecided, since an order that lay near or below parallel spins in rougher runs has no final run on this structure."], "on_the_method": {"known_error": "We have no test on magnets or on bands as narrow as its electrons' and holes', whose masses depend strongly on the functional, and whose real carriers often hop as small polarons."}}, "run_times": {"this_property": ["r²SCAN+rVV10 single point with band energies, 5 runs (16 atoms, 80 k-points, spin-polarised): from 4.7 min (bands at 1 k-point) to 8.8 min (bands at 320 k-points) on 16 vCPUs (Intel Xeon), summing to 34 min.", "BoltzTraP2, band interpolation and Boltzmann transport (16 atoms, 14 bands, 166 irreducible k-points): 4 s on 4 vCPUs (AMD EPYC).", "Together these used 9.1 vCPU-hours."]}}